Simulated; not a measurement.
{"formula": "Ag6GeO4(SO4)", "space_group": "I4_1/amd", "property": "vacancy", "of": {"defect": "S vacancy", "charge": 0}, "method": {"name": "r²SCAN supercell, relaxed in a fixed cell", "program": "dft", "known_error": "In 25 pure metals the vacancy's energy was 0.3 eV from the measured one on average and up to 1.1 eV off; no alloy or metallic compound was checked, and of magnetic compounds only two oxides, whose O vacancies were 0.3 and 0.9 eV too high."}, "notes": ["It is in a supercell of 64 atoms that repeats every 9.9 Å.", "In the compound the chemical potential of S is at most its element's, and wherever it is lower, the vacancy costs less by as much.", "The remaining notes are on the crystal's structure and ground state.", "r²SCAN puts Cu's and Ag's filled d levels too high, so such a compound's gap is typically 0.8 to 1.5 eV too narrow, and can close."], "caution": "Some of these results are doubtful; see the notes after them.", "values": {"formation_energy_with_its_atom_put_in_its_element_eV": 8.53, "the_same_with_no_atom_moved_eV": 13.23, "element_as": "orthorhombic S₈ (space group Fddd)", "change_of_net_moment_muB": null}, "structure": {"origin_choice": 2, "cell": {"a": 6.981, "c": 18.301}, "sites": [["Ag", "8e", 0, 0.25, 0.1077], ["Ag", "16f", 0.2098, 0, 0], ["Ge", "4a", 0, 0.75, 0.125], ["S", "4b", 0, 0.25, 0.375], ["O", "16h", 0, 0.0412, 0.8209], ["O", "16h", 0, 0.0758, 0.4217]], "relaxed_in": "r²SCAN", "starting_structure": "a measured one from the Crystallography Open Database"}, "ground_state": {"method": "r²SCAN", "program": "dft", "energy_above_hull_meV_per_atom": 0, "magnetic_order": "none"}, "notes_on_the_results": {"notes": ["Relaxing moves the nearest atoms: 4 O by 0.25 Å inwards on average. That counts only the distance from the site, and the whole move is up to 1.41 Å. The distances that shorten by 0.4 Å or more, to under 3.6 Å, are 2 O–O from 2.42 to 1.28 Å, 2 Ag–O from 3.68 to 2.52 Å, 2 Ag–O from 3.68 to 3.02 Å, 4 Ag–O from 3.71 to 3.25 Å, 2 O–O from 4.03 to 3.22 Å, 2 O–O from 4.51 to 3.29 Å and 2 more, which may include new bonds.", "The defect shifts the Fermi level of so small a cell, so the energy can lie 0.5 eV above a lone defect's.", "A learned potential (PET-OMat) gave DFT its first guess. It also pushed the atoms around this vacancy to look for other minima, and found three low ones, of which DFT took the two lowest. One of those led DFT to the form that counts. Such a search can miss a still lower one. Also relaxed: the same site from its first guess, 0.21 eV higher (its largest move is O's 0.87 Å and its shortest new contact is O–O at 1.27 Å). That comparison is only on the relaxation's coarser k-points.", "It came out with a moment of 0.8 μB, which isn't settled, since r²SCAN gives false moments to some non-magnetic metals."]}, "run_times": {"this_property": ["The learned potential PET-OMat, relaxations of a supercell with a vacancy (63 atoms, 1 defect position): 79 s on 16 vCPUs (AMD EPYC).", "r²SCAN relaxation in a fixed cell, 9 runs (16 k-points): from 36 s (63 atoms, 5 steps) to 3.7 min (63 atoms, spin-polarised, 10 steps) on 16 vCPUs, summing to 16 min.", "r²SCAN single point, 11 runs: from 26 s (32 atoms, 360 k-points) to 8.7 min (63 atoms, 180 k-points, spin-polarised) on 16 vCPUs (AMD EPYC), summing to 22 min.", "r²SCAN single point (32 atoms, 32 k-points): 13 s on 4 vCPUs (AMD EPYC).", "Together these used 11 vCPU-hours.", "Its runs, timed or not, include those on the perfect crystal, but not any shared ones behind its element's energy."]}}